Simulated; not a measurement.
{"formula": "CaNiO3", "space_group": "P6_3mc", "property": "spin–orbit splittings at the band edges", "method": {"name": "r²SCAN with spin–orbit coupling", "program": "dft", "known_error": "In our tests on 11 semiconductors with no atom heavier than tellurium, r²SCAN's split-off energies were typically 5% under the measured ones (in Carrier and Wei, arXiv:cond-mat/0403409), while its gaps are usually too narrow, and its spin splittings have had only one test against measurement (Sakano et al., arXiv:1205.3005)."}, "notes": ["The bands, and so the gap, were made self-consistent with spin–orbit coupling, with no atom moved.", "Coordinates of k are in the reciprocal axes of the conventional cell.", "The remaining notes are on the crystal's structure and ground state.", "In a compound of low-spin Fe, Co or Ni without moments, the gap in r²SCAN+U can be too wide as well as too narrow."], "caution": "The crystal's structure or ground state is in some doubt; see the notes after the results.", "values": {"r²SCAN_gap_without_the_coupling_eV": 1.67, "r²SCAN_gap_with_the_coupling_eV": 1.68, "valence_top_at": "Γ", "conduction_bottom_at": "near k = (0.5, 0, 0.41)", "valence_spin_splitting_meV": 0, "valence_spin_splitting_coefficient_α_eV_Å": "under 0.05", "conduction_spin_splitting_meV": 0}, "structure": {"cell": {"a": 5.205, "c": 4.783}, "sites": [["Ca", "2b", "1/3", "2/3", 0], ["Ni", "2a", 0, 0, 0.1341], ["O", "6c", 0.1569, 0.8431, 0.3802]], "relaxed_in": "r²SCAN+U (U = 2.4 eV on Ni)", "starting_structure": "a calculated one from the Materials Project"}, "ground_state": {"method": "r²SCAN+U", "program": "dft", "energy_above_hull_meV_per_atom": 66, "magnetic_order": "none"}, "notes_on_the_results": {"notes": ["Without the coupling, neither edge is a threefold level that lies clear of the other bands, so no split-off energy is given.", "Spins at the valence edge: the band's two branches lie within 1 meV of each other. Near Γ they have no splitting that is linear in k, or one with a coefficient under 0.05 eV Å.", "Spins at the conduction edge: the band's two branches lie within 1 meV of each other. The edge lies 0.116 Å⁻¹ from L, where time reversal makes them meet, and 26 meV lower than the band there. That is more than the splitting, so the edge has been moved by something else, and no linear coefficient describes it.", "The remaining notes are on the crystal's structure and ground state.", "The crystal's relaxation moved far from the starting structure.", "Another structure of this formula, one from our own calculations in space group P6_322, lies 55 meV per atom below the crystal."]}, "run_times": {"this_property": ["r²SCAN single point, 2 runs (10 atoms): 5 s (5×5×5 k-mesh) and 10 s (392 k-points) on 4 vCPUs (AMD EPYC).", "r²SCAN single point with band energies, 2 runs (10 atoms, 5×5×5 k-mesh): 8 s (bands at 21 k-points) and 10 s (bands at 69 k-points) on 4 vCPUs (AMD EPYC).", "r²SCAN+SOC single point with band energies (10 atoms, 5×5×5 k-mesh, with a search for the band edges over many further k-points): 44 s on 16 vCPUs (AMD EPYC).", "Together these used 14 vCPU-minutes."]}}